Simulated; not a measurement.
{"formula": "Y2Pd3Zn5", "space_group": "C2/c", "property": "orbital make-up of the electronic states", "method": {"name": "r²SCAN, with Löwdin's projections of the states", "program": "our DFT code", "known_error": "In our tests on 61 crystals, our DFT code and VASP agreed within 0.05 eV on a centre and 1 point on a share nine times in ten, but another choice of orbitals often changes a share by 10 to 60% of itself, and typically moves a centre by 0.1 eV, or by 0.3 for an early metal's d and 0.7 for a metal's p."}, "notes": ["Our DFT code projects the states on free atoms' orbitals, made orthogonal by Löwdin's method, and our own script averages over energy, so counts and shares are approximate.", "A shell's centre is the mean energy of the middle 80% of its filled states, over all its element's atoms, and its marks are the means around their 10% and 90% points. Its count includes its share of the bonds, so a formally empty shell has one too.", "In our tests against measurement (in arXiv:1505.05245 and arXiv:2007.11150), r²SCAN put the d states of Zn and Cd 1.6 to 3.2 eV too high.", "Energies are from the Fermi level, and states are counted down to −12 eV, or −17 for Y 4d and Zn 3d. A shell may have gaps between its marks, so its centre is a mean and needn't be a level. Weight in a distant band can pull a mark far out, and the centre too.", "Densities of states are of both spins, and are converged to about 5%, except beside narrow peaks and in dips. Those at the Fermi level are averaged over about 0.1 eV, so beside a steep edge they take in its tail.", "The d shell of Y is wide enough to take in part of the neighbours' states, so its weight in the filled states and at the Fermi level can be too high."], "caution": "Some of these results are doubtful; see the notes after them.", "structure": {"cell": {"a": 13.691, "b": 9.915, "c": 5.468, "beta": 107.52}, "sites": [["Y", "8f", 0.1488, 0.214, 0.1717], ["Pd", "4e", 0, 0.4696, 0.25], ["Pd", "8f", 0.1603, 0.0863, 0.6507], ["Zn", "4e", 0, -0.0143, 0.25], ["Zn", "8f", 0.075, 0.3135, 0.6263], ["Zn", "8f", 0.1881, 0.4993, 0.9854]], "relaxed_in": "r²SCAN", "starting_structure": "a calculated one from the Alexandria database"}, "values": {"filled_shells": {"Y 4d": {"electrons_per_atom": 2.4, "centre_eV": -2.23, "lower_mark_eV": -5.8, "upper_mark_eV": -0.2}, "Pd 4d": {"electrons_per_atom": 9.5, "centre_eV": -3.35, "lower_mark_eV": -4.9, "upper_mark_eV": -2.2}, "Zn 3d": {"electrons_per_atom": 10.0, "centre_eV": -7.34, "lower_mark_eV": -7.7, "upper_mark_eV": -6.9}}, "states_at_the_fermi_level_per_eV_per_atom": 0.39, "mean_states_per_eV_per_atom_in_ranges_from_the_fermi_level": {"−1.5 to 0 eV": 0.41, "−0.3 to 0 eV": 0.46, "0 to 0.3 eV": 0.41, "0 to 1.5 eV": 0.42}, "shares_at_the_fermi_level_percent": {"Y 4d": 42, "Pd 4d": 9, "Zn 3d": 1, "the rest": 48}, "states_at_the_fermi_level_per_eV_per_atom_of_its_element": {"Y 4d": 0.81, "Pd 4d": 0.12, "Zn 3d": 0.007}}, "ground_state": {"method": "r²SCAN", "program": "our DFT code", "energy_above_hull_meV_per_atom": 54, "magnetic_order": "none"}, "notes_on_the_results": {"notes": ["Within 1.5 eV of the Fermi level the density of states, per eV and atom and averaged over about 0.1 eV, is highest (0.53) at +1.15 eV. Within 1.5 eV of the Fermi level it is lowest (0.31) at −1.05 eV.", "The rest of the states lies in shells that aren't named, such as most elements' outer s, or in no orbital, as between the atoms. At the Fermi level it is so large that the named shells are a poor description. Most metals' empty p shells aren't projected on, so their neighbours' counts and shares take in part of that weight.", "The remaining notes are on the crystal's structure and ground state.", "The crystal's relaxation moved far from the starting structure."]}, "run_times": {"this_property": ["Our DFT code, r²SCAN single point with density of states (20 atoms, 175 k-points, 1,053-point k-mesh for the density of states): 3.4 min on 16 vCPUs (Intel Xeon)."]}}